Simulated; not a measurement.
{"formula": "Sr2NiAg", "space_group": "Amm2", "property": "Bader charges", "method": {"name": "r²SCAN, with Bader's analysis of the density", "program": "our DFT code", "known_error": "In our tests on over 100 crystals, our DFT code's and VASP's mean charges of an element differed by 0.01 e in the median, and by about 0.3 e at most, in perchlorates, where our DFT code's match a calculation with all the electrons."}, "notes": ["A Bader charge is not an oxidation state: in a salt it's usually smaller, and in an alloy it also counts how the atoms share the space.", "Our own script averages the atoms' charges, and gives any maximum of the density on a bond between two like atoms of a non-metal or metalloid to those atoms.", "Electrons between the atoms, as in an electride, count as an atom's unless the density has a maximum there."], "values": {"mean_charges_e": {"Sr": 1.25, "Ni": -1.22, "Ag": -1.28}, "mean_basin_volumes_Å3": {"Sr": 22.9, "Ni": 32.6, "Ag": 35.8}}, "structure": {"cell": {"a": 4.478, "b": 4.423, "c": 11.524}, "sites": [["Sr", "2a", 0, 0, 0], ["Sr", "2b", 0.5, 0, 0.2807], ["Ni", "2a", 0, 0, 0.6981], ["Ag", "2b", 0.5, 0, 0.5814]], "relaxed_in": "r²SCAN", "starting_structure": "a calculated one from the Alexandria database"}, "ground_state": {"method": "r²SCAN", "program": "our DFT code", "energy_above_hull_meV_per_atom": 110, "magnetic_order": "none"}, "run_times": {"this_property": ["Our DFT code, r²SCAN single point with Bader charges (4 atoms, 1,944 k-points): 1.9 min on 4 vCPUs (Intel Xeon)."]}}